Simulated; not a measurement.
{"formula": "Ho4GaSbS9", "space_group": "Aea2", "property": "refractive index and optical absorption", "method": {"name": "r²SCAN by independent particles, moved to HSE06's gap, without excitons, local fields, phonons or spin–orbit coupling", "program": "our DFT code", "known_error": "We have no test with 4f electrons held in the core, and in our tests on 54 other crystals with direct gaps over 1.2 eV, it missed the refractive index measured below the gap by 3% on average."}, "notes": ["Local fields, which are strong in a molecule or a molecular ion, would lower the index most along its bonds, and can halve the birefringence. If p, d or f levels of Sb form a band edge, spin–orbit coupling mixes them, which can brighten a weak or forbidden transition, though not one that parity forbids. The 4f electrons of Ho are held in the core, so every transition from or to them is missing, and the real crystal can absorb light below these onsets.", "The onsets share the error of HSE06's gap. In our tests on six semiconductors with 4f electrons in the core, HSE06's gap was narrower than the measured one, mostly an edge of absorption, by 0.35 eV on average and by up to 0.6.", "Coordinates of k are in the reciprocal axes of the conventional cell.", "The remaining notes are on the crystal's structure and ground state.", "Ho is calculated as trivalent, with its 4f electrons held in the core, so their moment and levels are left out. Its PAW file is pslibrary's, regenerated with an added f projector that was set by agreement with VASP.", "The gap in r²SCAN is usually too narrow, but the 4f levels that are left out, above all Pr's and Tb's, can really lie inside a wide gap, and make the real one narrower still.", "The ground state's values with spin–orbit coupling are our DFT code's without it, plus the changes that VASP finds in r²SCAN, since our DFT code can't add it with our PAW files that hold 4f electrons in the core."], "caution": "Some of these results are doubtful; see the notes after them.", "values": {"refractive_index_at_long_wavelengths": 2.66, "electronic_permittivity": 7.06, "refractive_index_at_589_nm": 2.84, "refractive_index_at_589_nm_by_polarisation": {"along a": 2.92, "along b": 2.85, "along c": 2.76}, "birefringence_at_long_wavelengths": 0.12, "birefringence_at_589_nm": 0.158, "abbe_number": 11, "onset_of_direct_absorption_at_1_per_μm_eV": 3.2, "onset_above_band_gap_eV": 0.06, "onset_of_direct_absorption_at_10_per_μm_eV": 3.39, "direct_absorption_at_589_nm_per_μm": 0, "efficiency_of_an_ideal_solar_cell_0.5_μm_thick_by_direct_absorption_percent": 2.7}, "structure": {"cell": {"a": 13.445, "b": 13.798, "c": 14.046}, "sites": [["Ho", "8b", 0.0994, 0.1713, 0], ["Ho", "8b", 0.1039, 0.109, 0.4541], ["Ho", "8b", 0.1873, 0.1656, 0.7192], ["Ho", "8b", 0.189, 0.3899, 0.4923], ["Ga", "8b", 0.0899, 0.3944, 0.2271], ["Sb", "8b", 0.1144, 0.4203, 0.7632], ["S", "4a", 0, 0, 0.0086], ["S", "4a", 0, 0, 0.6333], ["S", "8b", 0.0153, 0.1926, 0.8196], ["S", "8b", 0.0696, 0.2541, 0.5748], ["S", "8b", 0.0822, 0.095, 0.2577], ["S", "8b", 0.0994, 0.4093, 0.9369], ["S", "8b", 0.1887, 0.2998, 0.1321], ["S", "8b", 0.1964, 0.4866, 0.3165], ["S", "8b", 0.244, 0.2318, 0.3877], ["S", "8b", 0.2461, 0.0577, 0.0715]], "relaxed_in": "r²SCAN", "starting_structure": "a measured one from the Crystallography Open Database"}, "ground_state": {"method": "r²SCAN", "program": "our DFT code", "energy_above_hull_meV_per_atom": 0, "magnetic_order_without_4f_moments": "none"}, "notes_on_the_results": {"notes": ["Every transition is moved up by 0.51 eV, which makes the least direct gap 3.19 eV, as in HSE06. The band gap in HSE06 is 3.14 eV, and without phonons nothing is absorbed between the two.", "The transition across r²SCAN's least direct gap, at a point near k = (0.33, 0, 0), is weak: its Kane energy 2|p|²/m is 0.02 eV, as a mean over polarisations (0.00 along a, 0.05 along b and 0.00 along c). The first transition at that point whose mean Kane energy is 1 eV or more lies 0.50 eV higher.", "The polarisations' onsets lie close together: their spread, from where one reaches 1 per μm to where all do, is 0.03 eV.", "Up to 10 eV, the mean ε₂, smoothed by 0.1 eV, has a peak of 9.9 at 5.8 eV.", "Sunlight (AM1.5G) offers 1.2 mA/cm² above the band gap of 3.14 eV, of which a film 500 nm thick on a mirror, with no reflection at its front, absorbs 1.1 by direct transitions. With only the radiative loss of a perfect absorber with that gap, a film's efficiency would be 2.7%.", "Spin–orbit coupling, which is left out, narrows the least direct gap by an estimated 0.07 eV, and may move the onsets by as much."]}, "run_times": {"this_property": ["Our DFT code, HSE06 single point with band energies (60 atoms, 4 k-points, bands at 4 k-points): 8.8 min on 32 vCPUs (Intel Xeon).", "Our DFT code, r²SCAN single point with independent-particle optics (60 atoms, 16 k-points, 8-point k-mesh for the optics, 575 bands, k·p interpolation between the k-points): 2.0 min on 16 vCPUs (AMD EPYC).", "Our DFT code, r²SCAN single point with independent-particle optics (60 atoms, 16 k-points, 1 k-point for the optics, 191 empty bands): 1.7 min on 16 vCPUs (AMD EPYC).", "Together these used 5.7 vCPU-hours."]}}